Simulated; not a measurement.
{"formula": "BiTaO4", "space_group": "Pnna", "property": "relaxed structure and ground state", "method": {"name": "vdW-DF2", "program": "VASP 6.6.1", "in_general": "The crystal is relaxed with density functional theory in VASP, a plane-wave PAW code, using vdW-DF2, a nonlocal van der Waals functional, with spin. DFT starts from a learned potential's guess (PET-MAD or PET-OMat) where that lies near the starting structure, and from the starting structure too where the guess goes far. A few collinear magnetic orders are tried wherever a moment survives, and the relaxation keeps the starting symmetry unless such an order lowers it. All this is at 0 K, for perfectly ordered crystals, without zero-point energy, spin–orbit coupling or a Hubbard U. VASP gives the energies, forces and stresses, and our own optimiser moves the atoms and the cell, with the stress corrected for the finite cutoff.", "caveats": ["Spin–orbit coupling, which is left out, may narrow this gap. In our tests on 266 insulators with bismuth, pooled over methods from PBE and r²SCAN to hybrids and G₀W₀, it took 0.45 eV off the gap in the median, and up to 1.7."]}, "structure": {"cell": {"a": 5.838, "b": 12.074, "c": 5.112}, "sites": [["Bi", "4c", 0.25, 0, 0.2189], ["Ta", "4d", 0.6382, 0.25, 0.25], ["O", "8e", 0.085, 0.0981, 0.9084], ["O", "8e", 0.1454, 0.6967, 0.0045]], "relaxed_in": "vdW-DF2", "starting_structure": "a measured one from the Crystallography Open Database", "before_relaxation": {"space_group": "Pnna", "cell": {"a": 5.638, "b": 11.773, "c": 4.961}, "sites": [["Bi", "4c", 0.25, 0, 0.2208], ["Ta", "4d", 0.6371, 0.25, 0.25], ["O", "8e", 0.081, 0.093, 0.906], ["O", "8e", 0.136, 0.697, 0.037]]}}, "values": {"volume_Å3_per_atom": 15.01, "density_g_per_cm3": 8.37, "formation_energy_eV_per_atom": -2.522, "band_gap_eV": 2.8, "least_direct_gap_eV": 2.82, "magnetic_order": "none"}, "measured": ["Measured at an unlisted temperature: a = 5.638 Å, b = 11.773 Å and c = 4.961 Å (Lee et al., Journal of Solid State Chemistry 174, 310, 2003; COD 1532721). The relaxed volume is 9.4% larger. In the measured cell, the relaxed fractional coordinates put every atom within 0.17 Å of its measured place."], "notes_on_the_results": {"notes": ["Relaxed BiTaO₄: space group Pnna, 24 atoms in the primitive cell, 15.01 Å³ per atom, 8.37 g/cm³", "Neighbours: Bi has 6 O (2 at 2.20, 2 at 2.38 and 2 at 2.83 Å). Ta has 6 O (2 at 1.92, 2 at 2.03 and 2 at 2.17 Å) [TaO₆ octahedron, uneven bonds, angles 81 to 98°]. O1 has 1 Ta at 2.03 Å and 2 Bi at 2.20 and 2.38 Å. O2 has 2 Ta at 1.92 and 2.17 Å (142° apart) and 1 Bi at 2.83 Å. The shortest Bi–Bi distance is 3.68 Å, Bi–Ta 3.78 Å and Ta–Ta 3.88 Å.", "DFT ends in this structure both from the starting structure and from a learned potential's guess.", "Formation energy: −2.522 eV per atom, from rhombohedral Bi (space group R-3m), bcc Ta (space group Im-3m) and O₂ molecules.", "Magnetism: no moments survive from a start with parallel spins.", "Band gap (vdW-DF2): 2.80 eV, indirect, from Γ to a point near k = (0.17, 0, 0). At their nearest, the two edges' k-points lie 0.18 Å⁻¹ apart. The least direct gap is 2.82 eV, at Γ. Spin–orbit coupling, which is left out, may narrow this gap. In our tests on 266 insulators with bismuth, pooled over methods from PBE and r²SCAN to hybrids and G₀W₀, it took 0.45 eV off the gap in the median, and up to 1.7. Here k is in the reciprocal axes of the conventional cell."]}, "run_times": {"this_calculation": ["VASP, vdW-DF2 single point, 3 runs (24 atoms): from 2.6 min (18 k-points, spin-polarised, light settings) to 3.6 min (60 k-points) on 32 vCPUs, summing to 9.2 min.", "The learned potential PET-OMat, finite-difference Hessian to precondition DFT's relaxation, 2 runs (24 atoms): 11 s each on 4 vCPUs (AMD EPYC).", "VASP, vdW-DF2 relaxation, 2 runs (24 atoms): 9.4 min (18 k-points, 6 steps) and 11 min (12 k-points, 8 steps) on 32 vCPUs (AMD EPYC).", "VASP, vdW-DF2 single point with band energies (24 atoms, 24 k-points, bands at 68 k-points): 13 min on 32 vCPUs (AMD EPYC).", "Together these used 23 vCPU-hours."]}}